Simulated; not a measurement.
{"formula": "Co7Ni", "space_group": "Fm-3m", "property": "surface energy and work function", "of": {"face": "(1 1 1)", "terminations": ["4 Co, with Co3Ni at 2.02 Å beneath it as cut", "Co3Ni, with 4 Co at 2.02 Å beneath it as cut"]}, "method": {"name": "r²SCAN on a slab", "program": "dft", "known_error": "In our r²SCAN tests on four faces of Fe and Ni, work functions were 0.25 to 1.0 eV too low, and Fe's mean surface energy matched measurement; other magnets' are untested."}, "notes": ["The slab was started in the crystal's magnetic order, and no other was tried at the face.", "The surface stress is rough: in our test on one face of a metal, it went from 0.8 to 1.9 N/m with the mesh and the thickness.", "The moments are sizes, for each element's outermost atoms, however deep those lie. Each is within a sphere whose radius is about 0.4 of its atom's shortest bond, so a change in that bond at the face changes the value by that alone.", "The cut breaks 42.3 Co–Co (2.48 Å) and 14.1 Co–Ni (2.48 Å) bonds per nm², for the two new faces together.", "The slab's two sides differ, so its energy and stress are their means, and any pair of numbers is in the order of the terminations.", "The slab is bare and stoichiometric. A learned potential (PET-OMat) chose its cut and starting positions, from which r²SCAN relaxed it, with its middle held. A reconstruction may have been missed, and no other thickness was tried.", "The remaining notes are on the crystal's structure and ground state.", "r²SCAN puts the magnetic metals Cr, Fe and Co too low in energy beside many of their compounds, so one that has been made can seem unstable, most of all where that element is among its competing phases.", "r²SCAN can give a metal moments that are too large, or that the real one lacks, and can choose the wrong order."], "values": {"mean_surface_energy_J_per_m2": 2.3, "work_function_eV": [5.07, 4.98], "mean_tensile_surface_stress_averaged_over_directions_N_per_m": 2.6, "outer_atoms_move_out_from_slab_middle_A": [{"Co": -0.05}, {"Co": -0.07, "Ni": -0.03}], "moment_within_spheres_of_topmost_atoms_μB": [{"Co": 2.02, "Ni": 0.78}, {"Co": 2.01, "Ni": 0.83}], "their_moment_within_spheres_in_the_crystal_μB": [{"Co": 1.97, "Ni": 0.74}, {"Co": 1.99, "Ni": 0.74}]}, "structure": {"cell": {"a": 7.009}, "sites": [["Co", "4a", 0, 0, 0], ["Co", "24d", 0, 0.25, 0.25], ["Ni", "4b", 0.5, 0.5, 0.5]], "relaxed_in": "r²SCAN", "starting_structure": "a calculated one from the Alexandria database", "slab": {"atoms": 24, "thickness_A": 12.1, "surface_cell": {"a": 4.96, "b": 4.96, "gamma": 120.0}}}, "ground_state": {"method": "r²SCAN", "program": "dft", "energy_above_hull_meV_per_atom": 17, "magnetic_order": "ferromagnetic"}, "run_times": {"this_property": ["The learned potential PET-OMat, first guess at the structure, which DFT may not use (8 atoms): 8 s on 4 vCPUs (Intel Xeon).", "The learned potential PET-OMat, screening and relaxations of candidate slabs, 3 runs (at most 96 atoms): from 23 s (1 face) to 40 s (7 faces) on 16 vCPUs (Intel Xeon), summing to 94 s.", "r²SCAN relaxation in a fixed cell, 4 runs (spin-polarised, cell with vacuum): from 49 s (24 atoms, 64 k-points, 4 steps) to 3.9 min (40 atoms, 48 k-points, 5 steps) on 16 vCPUs (Intel Xeon), summing to 9.8 min.", "r²SCAN single point, 4 runs (spin-polarised, cell with vacuum): from 64 s (24 atoms, 121 k-points) to 3.2 min (40 atoms, 88 k-points) on 16 vCPUs, summing to 7.3 min.", "r²SCAN single point, 3 runs (8 atoms, spin-polarised): from 2.9 min (2,299 k-points) to 6.2 min (2,376 k-points) on 4 vCPUs (Intel Xeon), summing to 12 min.", "Together these used 5.8 vCPU-hours.", "These runs were for 4 cuts of its faces together."]}}